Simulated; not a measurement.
{"formula": "Ni3TeO6", "space_group": "R3", "property": "relaxed structure and ground state", "method": {"name": "PBEsol", "program": "VASP 6.6.1", "in_general": "The crystal is relaxed with density functional theory in VASP, a plane-wave PAW code, using PBEsol, a GGA functional, with spin. DFT starts from a learned potential's guess (PET-MAD or PET-OMat) where that lies near the starting structure, and from the starting structure too where the guess goes far. A few collinear magnetic orders are tried wherever a moment survives, and the relaxation keeps the starting symmetry unless such an order lowers it. All this is at 0 K, for perfectly ordered crystals, without zero-point energy, spin–orbit coupling, a Hubbard U or long-range dispersion forces. VASP gives the energies, forces and stresses, and our own optimiser moves the atoms and the cell, with the stress corrected for the finite cutoff."}, "values": {"volume_Å3_per_atom": 10.2, "density_g_per_cm3": 6.5, "formation_energy_eV_per_atom": -0.851, "band_gap_eV": 0.21, "least_direct_gap_eV": 0.36, "magnetic_order": "ferrimagnetic", "net_spin_moment_μB_per_formula_unit": 2.0, "largest_atomic_spin_moment_μB": 1.45}, "structure": {"cell": {"a": 5.071, "c": 13.749}, "sites": [["Ni", "3a", 0, 0, 0], ["Ni", "3a", 0, 0, 0.2007], ["Ni", "3a", 0, 0, 0.496], ["Te", "3a", 0, 0, 0.6947], ["O", "9b", 0.0279, 0.6713, 0.7624], ["O", "9b", 0.0293, 0.3664, 0.2651]], "relaxed_in": "PBEsol", "starting_structure": "a measured one from the Crystallography Open Database", "before_relaxation": {"space_group": "R3", "cell": {"a": 5.109, "c": 13.767}, "sites": [["Ni", "3a", 0, 0, 0], ["Ni", "3a", 0, 0, 0.2017], ["Ni", "3a", 0, 0, 0.4939], ["Te", "3a", 0, 0, 0.6958], ["O", "9b", 0.032, 0.6917, 0.7659], ["O", "9b", 0.04, 0.3702, 0.2718]]}}, "measured": ["Measured at 292 K: a = 5.109 Å and c = 13.767 Å (Becker and Berger, Acta Crystallographica E, 2006; COD 2211031). The relaxed volume is 1.6% smaller. In the measured cell, the relaxed fractional coordinates put every atom within 0.10 Å of its measured place. One Te atom's 6 nearest O in the measured crystal lie at a mean of 1.94 Å, and in the relaxed one the same atoms lie at a mean of 2.00 Å. Either the calculation or the measurement may be at fault, since published coordinates are often much less sure than the cell."], "notes_on_the_results": {"notes": ["Relaxed Ni₃TeO₆: space group R3, 10 atoms in the primitive cell, 10.20 Å³ per atom, 6.50 g/cm³", "Neighbours: Ni1 has 6 O (3 at 2.00 and 3 at 2.04 Å) [NiO₆ octahedron, angles 83 to 100°]. Ni2 has 6 O (3 at 2.00 and 3 at 2.13 Å) [NiO₆ octahedron, angles 79 to 102°]. Ni3 has 6 O (3 at 2.00 and 3 at 2.08 Å) [NiO₆ octahedron, angles 79 to 101°]. Te has 6 O (3 at 1.98 and 3 at 2.02 Å) [TeO₆ octahedron, angles 82 to 100°]. O1 has 1 Te at 1.98 Å and 3 Ni (1 at 2.00, 1 at 2.04 and 1 at 2.13 Å). O2 has 3 Ni (2 at 2.00 and 1 at 2.08 Å) and 1 Te at 2.02 Å. The shortest Ni–Ni distance is 2.76 Å.", "Formation energy: −0.851 eV per atom, from ferromagnetic fcc Ni (space group Fm-3m), trigonal Te (space group P3_121) and O₂ molecules.", "Magnetism: ferrimagnetic, with a net moment of 2.00 μB per formula unit (μ₀M = 0.228 T). Spins are opposed in all of the Ni1–Ni2 pairs at 2.76 Å and in none of the Ni2–Ni3 pairs at 2.97 Å. The moments within atomic spheres, whose radii are about 0.4 of each atom's shortest bond and so grow with it, are Ni1 −1.28, Ni2 1.45, Ni3 1.38, O1 0.03, O2 0.09 μB.", "This is the lowest state found from 17 collinear starts. On the structure relaxed from parallel spins, rougher runs with fewer k-points give the states these energies in meV per Ni, by the share of pairs that are opposed: this order (all of Ni1–Ni2 at 2.79 Å, none of Ni2–Ni3 at 2.99 Å, all of Ni1–Ni2 at 3.43 Å and all of Ni1–Ni3 at 3.75 Å), −57; none of Ni1–Ni2 at 2.79 Å, none of Ni2–Ni3 at 2.99 Å, all of Ni1–Ni2 at 3.43 Å and all of Ni1–Ni3 at 3.75 Å, −51; none of Ni1–Ni2 at 2.79 Å, all of Ni2–Ni3 at 2.99 Å, none of Ni1–Ni2 at 3.43 Å and all of Ni1–Ni3 at 3.75 Å, −41; parallel, 0. With each relaxed and with the full k-points, this state lies 73 meV per Ni below parallel spins. The list leaves out further states, from −40 up.", "Band gap (PBEsol): 0.21 eV, from the top of the valence bands at a point near k = (0, 0, 1.15) in the minority spin to the bottom of the conduction bands at Γ in the other. The least direct gap within one spin is 0.36 eV, at a point near k = (0, 0, 0.09). Here k is in the reciprocal axes of the conventional cell."]}, "run_times": {"this_calculation": ["VASP, PBEsol single point, 10 runs (10 atoms): from 27 s (4×4×4 k-mesh, spin-polarised, light settings) to 1.7 min (6×6×6 k-mesh, spin-polarised) on 16 vCPUs, summing to 8.4 min.", "VASP, PBEsol single point, 12 runs (20 atoms, spin-polarised, light settings): from 43 s (49 k-points) to 6.5 min (54 k-points) on 32 vCPUs, summing to 23 min.", "The learned potential PET-OMat, finite-difference Hessian to precondition DFT's relaxation, 3 runs: from 7 s to 9 s (both of those: 10 atoms) on 4 vCPUs (AMD EPYC), summing to 24 s.", "VASP, PBEsol relaxation, 2 runs (10 atoms, 98 k-points, spin-polarised, 5 steps): 2.9 to 3.5 min each on 16 vCPUs (AMD EPYC).", "VASP, PBEsol relaxation (20 atoms, 49 k-points, spin-polarised, 4 steps): 6.8 min on 32 vCPUs (AMD EPYC).", "VASP, PBEsol single point with band energies (10 atoms, 6×6×6 k-mesh, bands at 265 k-points, spin-polarised): 3.8 min on 16 vCPUs (Intel Xeon).", "Together these used 21 vCPU-hours."]}}